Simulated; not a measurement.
{"formula": "CuIn5", "space_group": "P4/mmm", "property": "electric field gradients and quadrupole couplings", "method": {"name": "r²SCAN", "program": "dft", "known_error": "In our tests on 74 crystals, 83 quadrupole couplings of various elements lay typically 10% from the measured ones, and within 25% four times in five, though small ones can be far off."}, "notes": ["Spin–orbit coupling is left out, which can move the gradients at and beside In. In our tests it moved some heavy elements' by next to nothing, and Bi's in Bi₂Se₃ by over half."], "caution": "Some of these results are doubtful; see the notes after them.", "values": {"sites": null}, "structure": {"cell": {"a": 3.136, "c": 14.108}, "sites": [["Cu", "1a", 0, 0, 0], ["In", "1d", 0.5, 0.5, 0.5], ["In", "2g", 0, 0, 0.3118], ["In", "2h", 0.5, 0.5, 0.1235]], "relaxed_in": "r²SCAN", "starting_structure": "a calculated one from the Alexandria database"}, "ground_state": {"method": "r²SCAN", "program": "dft", "energy_above_hull_meV_per_atom": 82, "magnetic_order": "none"}, "notes_on_the_results": {"notes": ["The gradients are for atoms at rest. Vzz is the tensor's principal value of largest size, in 10²¹ V/m², and η its asymmetry. C_Q is the size of eQVzz/h, for ⁶³Cu, which has spin 3/2 and Q = −220 mb (Stone, IAEA, INDC(NDS)-0833, 2021). A site's number counts its element's sites in the structure's order. None is given as a value, since a gradient at Cu didn't settle.", "The gradient at Cu didn't settle, since its Vzz of about −0.06 changes by 0.08 on a coarser mesh of k-points.", "Vzz at other sites: In1 +5.30, In2 +5.21, In3 +2.60.", "At another element's site that isn't called unsure, a coarser mesh of k-points may change the gradient by up to a quarter, or by 0.04 × 10²¹ V/m² where it is small."]}, "run_times": {"this_property": ["r²SCAN single point with electric field gradients (6 atoms, 2,704 k-points): 13 s on 16 vCPUs (AMD EPYC).", "r²SCAN single point with electric field gradients (6 atoms, 1,350 k-points): 22 s on 4 vCPUs (AMD EPYC).", "Together these used 4.9 vCPU-minutes."]}}